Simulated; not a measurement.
{"formula": "C21H13ClO", "space_group": "P-1", "property": "band gap", "method": {"name": "HSE06, without phonons or spin–orbit coupling, but for the values that name the coupling", "program": "dft", "known_error": ""}, "notes": ["Coordinates of k are in the reciprocal axes of the conventional cell."], "structure": {"cell": {"a": 7.567, "b": 8.135, "c": 12.612, "alpha": 81.06, "beta": 81.79, "gamma": 69.58}, "sites": [["C", "2i", 0.0514, 0.2266, 0.4604], ["C", "2i", 0.096, 0.7031, 0.3216], ["C", "2i", 0.0913, 0.1646, 0.6573], ["C", "2i", 0.1143, 0.1903, 0.3539], ["C", "2i", 0.1172, 0.6182, 0.5205], ["C", "2i", 0.1453, 0.1144, 0.5468], ["C", "2i", 0.1885, 0.6864, 0.2172], ["C", "2i", 0.1952, 0.5972, 0.4078], ["C", "2i", 0.1957, 0.3207, 0.8484], ["C", "2i", 0.2082, 0.3686, 0.9472], ["C", "2i", 0.2168, 0.1457, 0.8372], ["C", "2i", 0.2174, 0.0911, 0.7321], ["C", "2i", 0.2433, 0.2435, 0.0374], ["C", "2i", 0.2526, 0.0232, 0.9293], ["C", "2i", 0.2662, 0.0418, 0.332], ["C", "2i", 0.2662, 0.0693, 0.0284], ["C", "2i", 0.2953, 0.9614, 0.5224], ["C", "2i", 0.3692, 0.5672, 0.1993], ["C", "2i", 0.355, 0.9251, 0.4171], ["C", "2i", 0.377, 0.4762, 0.3888], ["C", "2i", 0.4647, 0.4604, 0.2854], ["H", "2i", 0.0392, 0.2818, 0.29], ["H", "2i", 0.1202, 0.7703, 0.1491], ["H", "2i", 0.1723, 0.4162, 0.7771], ["H", "2i", 0.1895, 0.5047, 0.9544], ["H", "2i", 0.2545, 0.2816, 0.1142], ["H", "2i", 0.2951, -0.0319, 0.0965], ["H", "2i", 0.3159, 0.0133, 0.2498], ["H", "2i", 0.344, -0.017, 0.7105], ["H", "2i", 0.3673, 0.8686, 0.5865], ["H", "2i", 0.4376, 0.5607, 0.1177], ["H", "2i", 0.4481, 0.4002, 0.4581], ["H", "2i", 0.392, 0.6296, 0.7284], ["H", "2i", 0.4722, 0.806, 0.4005], ["O", "2i", 0.196, 0.5153, 0.5955], ["Cl", "2i", 0.2764, 0.805, 0.9203]], "relaxed_in": "r²SCAN+rVV10", "starting_structure": "a measured one from the Crystallography Open Database"}, "values": {"band_gap_eV": 2.62, "gap_type": "direct", "valence_top_at": "zone-boundary point k = (0, 0, 0.5)", "conduction_bottom_at": "zone-boundary point k = (0, 0, 0.5)", "least_direct_gap_eV": 2.62, "band_gap_with_spin_orbit_eV": 2.62}, "ground_state": {"method": "r²SCAN+rVV10", "program": "dft", "energy_above_hull_meV_per_atom": 206, "band_gap_eV": 2.01, "magnetic_order": "none"}, "notes_on_the_results": {"notes": ["The valence bands are as high at Γ, to within 0.01 eV.", "Spin–orbit coupling doesn't change the gap in r²SCAN on this structure, and so is taken not to change HSE06's.", "The remaining notes are on the crystal's structure and ground state.", "Its volume ends 7% smaller than in the measured structure from which it began. The calculation leaves out thermal and zero-point expansion."]}, "run_times": {"this_property": ["HSE06 single point with band energies (72 atoms, 12 k-points, bands at 6 k-points): 30 s on 32 vCPUs (Intel Xeon).", "r²SCAN single point, 2 runs (72 atoms): 12 s (18 k-points) and 37 s (60 k-points) on 16 vCPUs (Intel Xeon).", "r²SCAN single point with band energies, 2 runs (72 atoms, 18 k-points): 11 s (bands at 30 k-points) and 42 s (bands at 94 k-points) on 16 vCPUs.", "r²SCAN+SOC single point with band energies (72 atoms, 18 k-points, with a search for the band edges over many further k-points): 40 s on 16 vCPUs (Intel Xeon).", "Together these used 54 vCPU-minutes.", "Of these, the runs added for a study of the band edges with spin–orbit coupling (methods run: r²SCAN, r²SCAN+SOC) used 38 vCPU-minutes.", "A calculation may also rest on runs that weren't added for it."]}}